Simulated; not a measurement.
{"formula": "Sr2TiIrO6", "space_group": "Fm-3m", "property": "electric field gradients and quadrupole couplings", "method": {"name": "r²SCAN", "program": "dft", "known_error": "In our tests on 74 crystals, none a known magnet or with a U, 83 quadrupole couplings lay typically 10% from the measured ones, but small ones can be far off, and in four salts with nearly degenerate d orbitals Fe's Mössbauer splittings were mostly 1.6 to 3 times too large."}, "notes": ["The gradients are for atoms at rest. Vzz is the tensor's principal value of largest size. A coupling is the size of eQVzz/h, for the isotope's tabulated quadrupole moment Q (Stone, IAEA, INDC(NDS)-0833, 2021).", "Spin–orbit coupling is left out, which can move the gradients at and beside Ir. In our tests it moved some heavy elements' by next to nothing, and Bi's in Bi₂Se₃ by over half.", "The gradients are those of the magnetic state, whose order, uneven filling of the orbitals or slight distortion can give a site a gradient or an asymmetry that the structure's symmetry forbids. Where it makes a site's atoms differ, the largest is given. An NQR line leaves out the hyperfine field of that order, which would split it.", "The remaining notes are on the crystal's structure and ground state.", "Without a U, r²SCAN can turn an insulating oxide or halide with moments into a metal.", "r²SCAN can give a metal moments that are too large, or that the real one lacks, and can choose the wrong order."], "caution": "The crystal's structure or ground state is in some doubt; see the notes after the results.", "structure": {"cell": {"a": 7.847}, "sites": [["Sr", "8c", 0.25, 0.25, 0.25], ["Ti", "4a", 0, 0, 0], ["Ir", "4b", 0.5, 0.5, 0.5], ["O", "24e", 0.2475, 0, 0]], "relaxed_in": "r²SCAN", "starting_structure": "a calculated one from the Alexandria database"}, "values": {"sites": {"Sr": {"Vzz_1e21_V_per_m2": 0.0}, "Ti": {"Vzz_1e21_V_per_m2": 0.0}, "Ir": {"Vzz_1e21_V_per_m2": 0.0}, "O": {"Vzz_1e21_V_per_m2": 8.07, "asymmetry": 0.0, "Vzz_axis": "along ⟨100⟩ (along its bonds to Ir and Ti)", "isotope": "17O", "quadrupole_coupling_size_MHz": 5.0, "highest_NQR_line_MHz": 1.5}}}, "ground_state": {"method": "r²SCAN", "program": "dft", "energy_above_hull_meV_per_atom": 0, "magnetic_order": "ferromagnetic"}, "notes_on_the_results": {"notes": ["Among the atoms of O, Vzz lies along 3 different directions.", "By Löwdin's projections, O's p orbital along the axis of Vzz holds 1.52 electrons, and the two across it 1.72 each on average. These counts move charge from anions to cations, so they compare only between sites with like neighbours, and to about 0.03 electron. In our tests an imbalance of under 0.2 electron followed the gradient poorly.", "The remaining notes are on the crystal's structure and ground state.", "The Ir ions lie on a symmetry axis and, by a rough count from the net moment, may have their d level partly filled. Uniform strains that split it led to no clearly lower state, but no run started from a Jahn–Teller distortion that alternates from ion to ion. So r²SCAN could have missed a gap that needs such a distortion, or an order of the orbitals or charges.", "The moments vanish in a run with spin–orbit coupling, so the magnetic order that is given may exist only without it."]}, "run_times": {"this_property": ["r²SCAN single point with electric field gradients, 2 runs (10 atoms, spin-polarised): 9 s (12×12×12 k-mesh) and 15 s (15×15×15 k-mesh) on 16 vCPUs (Intel Xeon).", "r²SCAN single point (10 atoms, 1,024 k-points, spin-polarised): 35 s on 4 vCPUs (Intel Xeon).", "Together these used 8.7 vCPU-minutes."]}}